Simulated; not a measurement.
{"formula": "K3NaCr2Cl9", "space_group": "P-3m1", "property": "magnetic ground state among collinear orders", "method": {"name": "r²SCAN+U+rVV10 (U = 1 eV on Cr)", "program": "dft", "known_error": "On oxides and halides with a U in our tests, it told rightly whether a magnet has a net moment or is an antiferromagnet in 158 of 184, missed measured ordered moments by 0.3 μB on average, and gave an order to 10 of 11 that really have none. Its competing phases and elements may have used any of our builds. Put on one zero, their energies agreed within 0.13 meV per atom in nine of ten, but about one magnetic run in fifty ended in another state."}, "notes": ["The moments are spins alone, and a site's is that within a sphere whose radius is about 0.4 of its atom's shortest bond.", "In our tests on five chlorides and bromides, the gap in r²SCAN with a U was up to 1.5 eV too narrow."], "caution": "Some of these results are doubtful; see the notes after them.", "structure": {"cell": {"a": 6.996, "c": 8.653}, "sites": [["K", "1a", 0, 0, 0], ["K", "2d", "1/3", "2/3", 0.3456], ["Na", "1b", 0, 0, 0.5], ["Cr", "2d", "1/3", "2/3", 0.8368], ["Cl", "3e", 0.5, 0, 0], ["Cl", "6i", 0.173, 0.827, 0.6823]], "relaxed_in": "r²SCAN+U+rVV10 (U = 1 eV on Cr)", "starting_structure": "a calculated one from the Alexandria database"}, "values": {"magnetic_order": "ferromagnetic", "kind_of_order_is_decided_in_this_method": false, "net_moment_μB_per_formula_unit": 7.0, "magnetisation_T": 0.22, "site_moments_μB": {"Cr": 3.1}, "list_of_orders": [{"order": "parallel spins", "energy_meV_per_magnetic_atom": 0}, {"order": "spins opposed in none of the Cr–Cr pairs at 4.91 Å, none at 4.97 Å, none at 6.95 Å and all at 7.05 Å", "energy_meV_per_magnetic_atom": 0.7}, {"order": "spins opposed in half of the Cr–Cr pairs at 4.91 Å, none at 4.97 Å, all at 6.95 Å and all at 7.05 Å", "energy_meV_per_magnetic_atom": 1.7}, {"order": "spins opposed in half of the Cr–Cr pairs at 4.91 Å, none at 4.97 Å, all at 6.95 Å and none at 7.05 Å", "energy_meV_per_magnetic_atom": 2.0}, {"order": "spins opposed in all of the Cr–Cr pairs at 4.91 Å, all at 4.97 Å, none at 6.95 Å and none at 7.05 Å", "energy_meV_per_magnetic_atom": 173}]}, "ground_state": {"method": "r²SCAN+U+rVV10", "program": "dft", "energy_above_hull_meV_per_atom": 39}, "notes_on_the_results": {"notes": ["By their coarse meshes of k-points, the list's energies can be several meV off.", "The magnetic order is undecided, since the lowest states are too close to rank with confidence. The values are for one of them. The pairs that Cl bridges at over 140° are Cr–Cl–Cr at 4.93 Å (180°).", "This is the lowest state found from 13 collinear starts. The list's distances and energies, per Cr, are from rougher runs with fewer k-points, on the structure relaxed from parallel spins. In the rougher runs, an opposed order at +2.0 meV per Cr has a gap in r²SCAN+U+rVV10 that is 0.11 eV wider than parallel spins'. The list leaves out further states, from +4.1 up. In the list, the state at +173 is a metal.", "In its magnetic order, a distortion strains the crystal by up to 1.1% and shifts atoms by up to 0.04 Å, which is averaged out in the structure that is given. Before that averaging, Cr has 6 Cl at 2.33 to 2.49 Å.", "The electrons with a U may settle in several states, and this is the lowest that a search found in this cell. A run that starts from free atoms' orbitals, with high parallel spins, ends instead in a metal. That lies 3 meV per atom above the lowest state that a search of the orbitals finds, with both on a starting guess that a learned potential had relaxed and DFT hadn't."]}}